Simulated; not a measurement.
{"formula": "CsNa2PuI6", "space_group": "R3", "property": "refractive index and optical absorption", "method": {"name": "r²SCAN+rVV10 by independent particles, moved to HSE06's gap, without excitons, local fields, phonons or spin–orbit coupling", "program": "dft", "known_error": "We have no test on magnets, and in our tests on 54 other crystals with direct gaps over 1.2 eV, it missed the refractive index measured below the gap by 3% on average."}, "notes": ["Spin–orbit coupling, which is left out, splits a partly filled f shell, and may change the gap and this spectrum markedly.", "The onsets share the error of HSE06's gap. We have no test on such magnets, and in our tests on four magnetic dioxides of actinides HSE06 missed the measured gap by 0.3 eV on average.", "Coordinates of k are in the reciprocal axes of the conventional cell.", "The remaining notes are on the crystal's structure and ground state.", "A partly filled 5f shell has several states in r²SCAN, and a calculation can end in one that is up to 0.1 eV per atom above the lowest, with another gap and another ranking of the magnetic orders.", "r²SCAN puts the filled 5f levels of plutonium too high and the empty ones too low, so the real gap may be much wider than r²SCAN's, as it was by 1.5 to 2 eV in our tests of three dioxides.", "With spin–orbit coupling a gap in r²SCAN+rVV10 is usually too narrow, so it needn't be nearer the real one than the gap without.", "r²SCAN+rVV10 can choose the wrong magnetic order, or give one to a crystal that really has none."], "caution": "Some of these results are doubtful; see the notes after them.", "values": {"refractive_index_at_long_wavelengths": 1.81, "electronic_permittivity": 3.28, "refractive_index_at_589_nm": 1.86, "refractive_index_at_589_nm_by_polarisation": {"across c": 1.85, "along c": 1.86}, "birefringence_at_long_wavelengths": 0.01, "birefringence_at_589_nm": 0.012, "abbe_number": 25, "onset_of_direct_absorption_at_1_per_μm_eV": 3.39, "onset_above_band_gap_eV": 0.56, "onset_of_direct_absorption_at_10_per_μm_eV": 5.22, "direct_absorption_at_589_nm_per_μm": 0, "efficiency_of_an_ideal_solar_cell_0.5_μm_thick_by_direct_absorption_percent": 1.9}, "structure": {"cell": {"a": 8.154, "c": 22.4}, "sites": [["Cs", "3a", 0, 0, 0], ["Na", "3a", 0, 0, 0.2043], ["Na", "3a", 0, 0, 0.7257], ["Pu", "3a", 0, 0, 0.537], ["I", "9b", -0.0001, 0.3262, 0.4633], ["I", "9b", 0.1077, 0.769, 0.2934]], "relaxed_in": "r²SCAN+rVV10", "starting_structure": "a calculated one from the Alexandria database"}, "ground_state": {"method": "r²SCAN+rVV10", "program": "dft", "energy_above_hull_meV_per_atom": 45, "magnetic_order": "ferromagnetic", "kind_of_order_is_decided_in_this_method": false}, "notes_on_the_results": {"notes": ["Every transition is moved up by 1.86 eV, which makes the least direct gap 2.89 eV, as in HSE06. The band gap in HSE06 is 2.83 eV, and without phonons nothing is absorbed between the two.", "The transition across r²SCAN+rVV10's least direct gap, at the zone-boundary point k = (0, 0.5, 1), is forbidden or nearly so: its Kane energy 2|p|²/m is under 0.01 eV. No transition at that point up to 3.0 eV higher has a mean Kane energy of 1 eV.", "Direct absorption that is under 1 per μm, but can still matter in a thick piece, begins at the least direct gap of 2.89 eV.", "Some polarisation reaches 1 per μm at 3.09 eV, and each has done so by 3.34 eV. But they don't all reach it at once until 3.84 eV. By axis, it is first reached at 3.40 eV across c and 3.39 eV along c.", "Up to 10 eV, the mean ε₂, smoothed by 0.1 eV, has peaks of 0.45 at 3.9 eV, 1.4 at 5.5 eV and 6.0 at 8.7 eV.", "Sunlight (AM1.5G) offers 2.9 mA/cm² above the band gap of 2.83 eV, of which a film 500 nm thick on a mirror, with no reflection at its front, absorbs 0.8 by direct transitions. With only the radiative loss of a perfect absorber with that gap, a film's efficiency would be 1.9%. That is as uncertain as the absorption near the edge.", "The shift exceeds the gap that it corrects, so the strength of the absorption near the edge is uncertain. Where that absorption is strong, the index is uncertain too, even at long wavelengths. In a magnet one shift for all transitions is crude, and those within an ion's own shell, which colour many such crystals, are missing. Its magnetic order, with its orbitals, has less symmetry than the given structure, and so adds to any difference between polarisations. Domains, or warmth, would average that part out. With Pu, spin–orbit coupling could lower the edge by anything from almost nothing to about 1.2 eV, and no value from this spectrum is corrected for that. If p, d or f levels of Pu and I form a band edge, spin–orbit coupling mixes them, which can brighten a weak or forbidden transition, though not one that parity forbids, and can shrink the spread between polarisations. r²SCAN+rVV10 misplaces the f levels of Pu, so the transitions from or to them are unreliable.", "The order of its spins splits polarisations that the given structure makes alike, so the spread of the onsets is unsure, and the birefringence may owe something to that order.", "The remaining notes are on the crystal's structure and ground state.", "The ground state's moments on plutonium are the spins alone, without the orbital moments that spin–orbit coupling brings. The real moments on plutonium, and their order, may be quite different, or they may vanish.", "The magnetic order is undecided, since the lowest states are too close to rank with confidence.", "A distortion to a lower symmetry strains the crystal by up to 0.3% and shifts atoms by up to 0.03 Å, which is averaged out in the structure that is given."]}, "run_times": {"this_property": ["HSE06 single point with band energies, 2 runs (10 atoms, 3×3×3 k-mesh, bands at 8 k-points, spin-polarised): 8.9 to 11 min each on 32 vCPUs (Intel Xeon).", "PBEsol+U single point, 2 runs (10 atoms, 8 k-points, spin-polarised): 24 s to 3.3 min each on 4 vCPUs (Intel Xeon).", "PBEsol+U search for the lowest filling of the orbitals (10 atoms, 8 k-points, spin-polarised, light settings): 4.5 min on 4 vCPUs (Intel Xeon).", "r²SCAN+rVV10 single point with independent-particle optics, with its SCF unconverged (10 atoms, 120 k-points, 84 empty bands, spin-polarised): 12 min on 16 vCPUs (Intel Xeon).", "r²SCAN+rVV10 single point with independent-particle optics (10 atoms, 120 k-points, 84 empty bands, k·p interpolation between the k-points, spin-polarised): 14 min on 32 vCPUs (AMD EPYC).", "r²SCAN+rVV10 single point with independent-particle optics (10 atoms, 120 k-points, 1 k-point for the optics, 31 empty bands, spin-polarised): 12 min on 16 vCPUs (Intel Xeon).", "Together these used 25 vCPU-hours."]}}